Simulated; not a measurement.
{"formula": "Sr2Au2Al3", "space_group": "C2/m", "property": "plasma frequency and Fermi velocity", "method": {"name": "r²SCAN", "program": "The DFT code and BoltzTraP2 26.3.1", "known_error": "In our tests on 28 metals, its plasma frequencies missed the measured ones by 13% in the median and were mostly too high, most of all in the magnets Fe and FeSn, at 1.7 and 2.6 times the measured."}, "notes": ["BoltzTraP2 interpolated the bands from 2573 irreducible k-points. The sums over the Fermi surface are at 300 K, without spin–orbit coupling. The plasma frequency is Drude's, unscreened. All electrons are taken to have one mean free path λ, which isn't calculated. Correlations that make electrons heavier are left out."], "structure": {"cell": {"a": 11.692, "b": 4.303, "c": 7.638, "beta": 121.58}, "sites": [["Sr", "4i", 0.3656, 0, 0.2335], ["Au", "4i", 0.3622, 0, 0.787], ["Al", "2a", 0, 0, 0], ["Al", "4i", 0.1486, 0, 0.4281]], "relaxed_in": "r²SCAN", "starting_structure": "a calculated one from the Alexandria database"}, "values": {"plasma_frequency_eV": 4.32, "rms_fermi_velocity_1e5_m_per_s": 5.93, "resistivity_times_mean_free_path_1e-16_ohm_m2": 17.7, "lowest_plasma_frequency_eV": 3.41, "highest_plasma_frequency_eV": 4.81, "resistivity_times_mean_free_path_along_best_axis_1e-16_ohm_m2": 15.0, "resistivity_times_mean_free_path_along_worst_axis_1e-16_ohm_m2": 26.5}, "ground_state": {"method": "r²SCAN", "program": "dft", "energy_above_hull_meV_per_atom": 66, "magnetic_order": "none"}, "notes_on_the_results": {"notes": ["The plasma frequency is 4.81 eV along b, 4.60 at 20° from [101] and 3.41 at 7° from [10−1], with a root mean square of 4.32. On their own k-mesh, these sums have 0.47 states per eV and atom at the Fermi level.", "The resistivity times λ is 15.0 × 10⁻¹⁶ Ω m² along b, 15.5 at 17° from [101] and 26.5 at 10° from [10−1], with a harmonic mean of 17.7."]}, "run_times": {"this_property": ["r²SCAN single point with band energies, 8 runs (7 atoms, 288 k-points): from 8 s (bands at 320 k-points) to 20 s (bands at 1,286 k-points) on 16 vCPUs (AMD EPYC), summing to 1.8 min.", "BoltzTraP2, band interpolation and Boltzmann transport, 4 runs (7 atoms): from 9 s (4 bands, 128 irreducible k-points) to 36 s (5 bands, 2,573 irreducible k-points) on 4 vCPUs (AMD EPYC), summing to 64 s.", "Together these used 33 vCPU-minutes."]}}